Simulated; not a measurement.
{"formula": "Bi2O3", "space_group": "Pm", "property": "band gap", "method": {"name": "HSE06, without phonons or spin–orbit coupling, but for the values that name the coupling", "program": "dft", "known_error": "In our tests on 56 compounds of Tl, Pb or Bi, HSE06 without spin–orbit coupling missed the measured gap by 0.5 eV on average, and was usually too wide."}, "notes": ["HSE06's band edges were sought on its k-mesh, at points where the ground state's bands lie at or near their edges, and where its own levels pointed to a narrower gap. So a place that symmetry doesn't fix is usually taken from those bands, and is only rough.", "The change that spin–orbit coupling makes to the gap is from HSE06 made self-consistent with it.", "In our tests on 16 gaps under 4 eV, HSE06 with the coupling was 0.2 eV narrower than measured on average, and it can be 1 eV narrower in an ionic crystal.", "Coordinates of k are in the reciprocal axes of the conventional cell."], "structure": {"cell": {"a": 4.281, "b": 3.664, "c": 5.568, "beta": 95.67}, "sites": [["Bi", "1a", 0, 0, 0], ["Bi", "1b", 0.4503, 0.5, 0.4603], ["O", "1a", 0.246, 0, 0.6538], ["O", "1a", 0.4627, 0, 0.1867], ["O", "1b", 1.0091, 0.5, 0.2323]], "relaxed_in": "r²SCAN", "starting_structure": "a calculated one from the Alexandria database"}, "values": {"band_gap_eV": 2.78, "gap_type": "indirect", "valence_top_at": "zone-boundary point k = (0.5, 0, 0)", "conduction_bottom_at": "near k = (0.25, 0.5, 0.31)", "least_direct_gap_eV": 3.23, "least_direct_gap_at": "zone-boundary point k = (0, 0.5, 0.5)", "band_gap_with_spin_orbit_eV": 2.58, "least_direct_gap_with_spin_orbit_eV": 3.09}, "measured": ["Measured on Bi2O3 (phase not stated): band gap 2.8 eV (n-type electrode).", "Measured on Bi2O3 (β, tetragonal, P-421c): band gap 2.58 eV.", "Measured on Bi2O3 (α): band gap 2.85 eV (indirect).", "Measured on Bi2O3 (monoclinic alpha (JCPDS 71-2274), P21/c): band gap 2.79 eV (powder, UV-vis diffuse reflectance)."], "ground_state": {"method": "r²SCAN", "program": "dft", "energy_above_hull_meV_per_atom": 111, "band_gap_eV": 2.15, "band_gap_with_spin_orbit_eV": 1.97, "magnetic_order": "none"}, "notes_on_the_results": {"notes": ["The remaining notes are on the crystal's structure and ground state.", "The crystal lies 111 meV per atom above another structure of this formula, a measured one (COD 1526458) in space group P2_1/c."]}, "run_times": {"this_property": ["HSE06 single point with band energies, 2 runs (5 atoms): 7 s (48 k-points, bands at 4 k-points) and 11 s (96 k-points, bands at 6 k-points) on 16 vCPUs (Intel Xeon).", "HSE06+SOC single point with band energies (5 atoms, 48 k-points, bands at 4 k-points): 43 s on 16 vCPUs (Intel Xeon).", "Together these used 16 vCPU-minutes."]}}